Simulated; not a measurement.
{"series": "Crystals of M(hmds)2(NMe2)Cl (hmds is C[Si](C)(C)[N-][Si](C)(C)C; NMe2 is C[N-]C)", "what_changes": "the metal M, or the crystal's form", "about": "These values are gathered from the members' own records, and the series may have further members that aren't given here. A pair of members is compared in the methods that have both. The methods disagree on it if two put it in opposite orders, each by more than any stated margin, and it's otherwise too close to tell if one is within that margin. Signs are counted likewise. A percentage is null where the mean size is within the margin. Agreement between methods doesn't show that they're right.", "quantities": [{"quantity": "the static energy of sublimation, in kJ/mol", "methods_and_checks": ["Plane-wave PAW DFT in VASP 6.6.1, at 520 eV, without spin–orbit coupling. rev-vdW-DF2 relaxed the crystal, with its cell and in its starting symmetry unless a mode at Γ proved clearly unstable, and the free molecule. r²SCAN-D4, r²SCAN+rVV10 and, in all but the dearest crystals, PBE0-D4 are single points on those structures. The compound is taken to stay this crystal and to evaporate whole: melting, other crystal forms, the loss of a ligand and decomposition weren't calculated, so a value doesn't show that it can be sublimed. In a check against measurements, rev-vdW-DF2 met our marks for enthalpies and temperatures, but missed our mark for changes between like compounds. They're mostly halides, carbonyls, cyclopentadienyls and β-diketonates, with no amide or alkoxide. Some vibrations, single points and gases' shapes were redone after its first scores. On 69 measured crystals the enthalpy's mean error was 13% in rev-vdW-DF2, 13% in r²SCAN-D4, 19% in r²SCAN+rVV10 and 11% in PBE0-D4, with biases of +8%, +3%, +17% and +3%. Part of that is the measurements', as two of one compound differ by 13% on average, in the 39 that have several. In rev-vdW-DF2 the change between 92 like pairs was off by 14 kJ/mol (81% of its mean size), with the right sign in 40 of the 53 changes of 10 kJ/mol or more. On 29, the kelvins at which a measured pressure is reached were off by 8%, 12%, 8% and 12%, in that order of methods, and the pressures by a mean 1.0, 1.6, 1.0 and 1.7 powers of ten. For the 16 metal-organics, hypothetical packings included, log10 of the calculated pressure over the measured one averaged +1.2, +1.9, +0.1 and +2.4, and 9 M(acac)3's entropies of sublimation were 12 to 20% too high, which r²SCAN+rVV10's high enthalpies offset. Hypothetical packings were off by 24% in 25 enthalpies and 15% in 6 temperatures, in rev-vdW-DF2. The worst temperature, ZrBr4's, was off by -44%."], "members": [{"member": "Ti(hmds)2(NMe2)Cl in P2_1/c, hypothetical, packed as its analogue in COD 4311880", "rev-vdW-DF2": 132.1, "r²SCAN-D4": 113.9, "r²SCAN+rVV10": 130.8, "PBE0-D4": 110.4}, {"member": "Zr(hmds)2(NMe2)Cl in P2_1/c, COD 4311880", "rev-vdW-DF2": 133.3, "r²SCAN-D4": 114.8, "r²SCAN+rVV10": 132.6, "PBE0-D4": 111.8}, {"member": "Hf(hmds)2(NMe2)Cl in P2_1/c, hypothetical, packed as its analogue in COD 4311880", "rev-vdW-DF2": 132.8, "r²SCAN-D4": 113.8, "r²SCAN+rVV10": 131.8, "PBE0-D4": 111.0}], "agreement": {"margin": 2.0, "all methods": {"on_each_member's_sign": {"agree": 3, "disagree": 0}, "on_each_pair's_order": {"agree": 0, "disagree": 0, "too_close_to_tell": 3}}, "r²SCAN-D4 against rev-vdW-DF2": {"on_each_member's_sign": {"agree": 3, "disagree": 0}, "on_each_pair's_order": {"agree": 0, "disagree": 0, "too_close_to_tell": 3}, "mean_difference": -18.6, "mean_absolute_difference_as_percent_of_the_mean_size": 14.0, "mean_absolute_difference_in_changes_between_members_as_percent_of_their_mean_size": null}, "r²SCAN+rVV10 against rev-vdW-DF2": {"on_each_member's_sign": {"agree": 3, "disagree": 0}, "on_each_pair's_order": {"agree": 0, "disagree": 0, "too_close_to_tell": 3}, "mean_difference": -1.0, "mean_absolute_difference_as_percent_of_the_mean_size": 0.8, "mean_absolute_difference_in_changes_between_members_as_percent_of_their_mean_size": null}, "PBE0-D4 against rev-vdW-DF2": {"on_each_member's_sign": {"agree": 3, "disagree": 0}, "on_each_pair's_order": {"agree": 0, "disagree": 0, "too_close_to_tell": 3}, "mean_difference": -21.7, "mean_absolute_difference_as_percent_of_the_mean_size": 16.3, "mean_absolute_difference_in_changes_between_members_as_percent_of_their_mean_size": null}}}]}